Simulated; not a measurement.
{"formula": "Cs2LiPuI5", "space_group": "Cmc2_1", "property": "electric field gradients and quadrupole couplings", "method": {"name": "r²SCAN+U (U = 1 eV on Pu)", "program": "dft", "known_error": "In our tests on 74 crystals, none a known magnet or with a U, 83 quadrupole couplings lay typically 10% from the measured ones, but small ones can be far off, and in four salts with nearly degenerate d orbitals Fe's Mössbauer splittings were mostly 1.6 to 3 times too large."}, "notes": ["The gradients are for atoms at rest. Vzz is the tensor's principal value of largest size. A coupling is the size of eQVzz/h, for the isotope's tabulated quadrupole moment Q (Stone, IAEA, INDC(NDS)-0833, 2021). A site's number counts its element's sites in the structure's order.", "Spin–orbit coupling is left out, which can move the gradients at and beside Pu and I. In our tests it moved some heavy elements' by next to nothing, and Bi's in Bi₂Se₃ by over half.", "The gradients are those of the magnetic state, whose order, uneven filling of the orbitals or slight distortion can give a site a gradient or an asymmetry that the structure's symmetry forbids. Where it makes a site's atoms differ, the largest is given. An NQR line leaves out the hyperfine field of that order, which would split it.", "The remaining notes are on the crystal's structure and ground state.", "In our tests, r²SCAN+U put plutonium's dihalides, Pu₂Cl₅ and Pu₂Br₅ 40 to 110 meV per atom below mixtures of the metal and the trihalide. That is doubtful, since a study of the phase diagram of Pu and PuCl₃ found no lower chloride (Los Alamos report LADC-5728).", "The ground state's two gaps alone don't show whether spin–orbit coupling has inverted the bands.", "With spin–orbit coupling a gap in r²SCAN+U is usually too narrow, unless the bands are inverted, so it needn't be nearer the real one than the gap without.", "r²SCAN+U can choose the wrong magnetic order, or give one to a crystal that really has none."], "caution": "Some of these results are doubtful; see the notes after them.", "values": {"sites": {"Cs1": {"Vzz_1e21_V_per_m2": -5.06, "asymmetry": 0.58, "isotope": "133Cs", "quadrupole_coupling_size_MHz": 0.42, "highest_NQR_line_MHz": 0.087}, "Cs2": {"Vzz_1e21_V_per_m2": 1.5, "asymmetry": 0.19, "isotope": "133Cs", "quadrupole_coupling_size_MHz": 0.124, "highest_NQR_line_MHz": 0.027}, "Li": {"Vzz_1e21_V_per_m2": 0.086, "asymmetry": 0.56, "isotope": "7Li", "quadrupole_coupling_size_MHz": 0.083, "highest_NQR_line_MHz": 0.044}, "Pu": {"Vzz_1e21_V_per_m2": null}, "I1": {"Vzz_1e21_V_per_m2": -7.34, "asymmetry": 0.35, "Vzz_axis": "at 61° to its shortest bond (to Li)", "isotope": "127I", "quadrupole_coupling_size_MHz": 122, "highest_NQR_line_MHz": 35.8}, "I2": {"Vzz_1e21_V_per_m2": -9.88, "asymmetry": 0.67, "Vzz_axis": "along b", "isotope": "127I", "quadrupole_coupling_size_MHz": 164, "highest_NQR_line_MHz": 45.9}, "I3": {"Vzz_1e21_V_per_m2": -4.48, "asymmetry": 0.88, "Vzz_axis": "at 39° to its shortest bond (to Li)", "isotope": "127I", "quadrupole_coupling_size_MHz": 74.5, "highest_NQR_line_MHz": 20.1}, "I4": {"Vzz_1e21_V_per_m2": -5.68, "asymmetry": 0.98, "isotope": "127I", "quadrupole_coupling_size_MHz": 94.5, "highest_NQR_line_MHz": 25.1}, "I5": {"Vzz_1e21_V_per_m2": 5.85, "asymmetry": 0.68, "Vzz_axis": "towards a neighbouring Li", "isotope": "127I", "quadrupole_coupling_size_MHz": 97.3, "highest_NQR_line_MHz": 27.1}}}, "structure": {"cell": {"a": 4.892, "b": 22.168, "c": 15.483}, "sites": [["Cs", "4a", 0, 0.1096, 0], ["Cs", "4a", 0, 0.1266, 0.3723], ["Li", "4a", 0, 0.4382, 0.246], ["Pu", "4a", 0, 0.2047, 0.6689], ["I", "4a", 0, 0.0577, 0.6535], ["I", "4a", 0, 0.2871, 0.0284], ["I", "4a", 0, 0.3116, 0.3106], ["I", "4a", 0, 0.3488, 0.6834], ["I", "4a", 0, 0.4987, 0.3968]], "relaxed_in": "r²SCAN+U (U = 1 eV on Pu)", "starting_structure": "a calculated one from the Alexandria database"}, "ground_state": {"method": "r²SCAN+U", "program": "dft", "energy_above_hull_meV_per_atom": 0, "magnetic_order": "ferromagnetic", "kind_of_order_is_decided_in_this_method": false}, "notes_on_the_results": {"notes": ["In 10²¹ V/m², Vzz comes out as +9.46 (asymmetry 0.10) at Pu. That isn't given as a value, since the f shell may be partly filled, and this calculation can't be relied on for which of its orbitals are filled.", "By Löwdin's projections, I1's p orbital along the axis of Vzz holds 1.87 electrons, and the two across it 1.82 each on average; I2's p orbital along the axis of Vzz holds 1.81 electrons, and the two across it 1.75 each on average; I5's p orbital along the axis of Vzz holds 1.85 electrons, and the two across it 1.82 each on average. These counts move charge from anions to cations, so they compare only between sites with like neighbours, and to about 0.03 electron. In our tests an imbalance of under 0.2 electron followed the gradient poorly.", "Where the asymmetry is near 1, Vzz's sign and axis say little.", "The remaining notes are on the crystal's structure and ground state.", "The ground state's moments on plutonium are the spins alone, without the orbital moments that spin–orbit coupling brings. The real moments on plutonium, and their order, may be quite different, or they may vanish.", "The magnetic order is undecided, since the lowest states are too close to rank with confidence.", "The gap depends on the order: in r²SCAN+U and on the same k-points, another state, with opposed spins and no net moment, has a gap that is 0.11 eV wider.", "The electrons with a U may settle in several states, and this is the lowest that a search found in this cell."]}, "run_times": {"this_property": ["r²SCAN+U single point with electric field gradients (18 atoms, 81 k-points, spin-polarised): 4.1 min on 16 vCPUs (Intel Xeon).", "r²SCAN+U single point (18 atoms, 81 k-points, spin-polarised): 2.8 min on 16 vCPUs (Intel Xeon).", "Together these used 1.8 vCPU-hours."]}}